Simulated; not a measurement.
{"formula": "K2CuRhCl6", "space_group": "Fm-3m", "property": "electric field gradients and quadrupole couplings", "method": {"name": "r²SCAN", "program": "dft", "known_error": "In our tests on 74 crystals, 83 quadrupole couplings of various elements lay typically 10% from the measured ones, and within 25% four times in five, though small ones can be far off."}, "notes": ["The gradients are for atoms at rest. Vzz is the tensor's principal value of largest size. A coupling is the size of eQVzz/h, for the isotope's tabulated quadrupole moment Q (Stone, IAEA, INDC(NDS)-0833, 2021).", "The remaining notes are on the crystal's structure and ground state.", "r²SCAN binds monovalent Cu in halides too weakly against divalent Cu and the metal, by 0.3 to 0.5 eV for each Cu atom in our tests against measurement. So it makes the real CuCl, CuBr and CuI unstable, and halides with less Cu too stable.", "r²SCAN puts Cu's and Ag's filled d levels too high, so such a compound's gap is typically 1 to 2 eV too narrow, and can close."], "values": {"sites": {"K": {"Vzz_1e21_V_per_m2": 0.0}, "Cu": {"Vzz_1e21_V_per_m2": 0.0}, "Rh": {"Vzz_1e21_V_per_m2": 0.0}, "Cl": {"Vzz_1e21_V_per_m2": 21.5, "asymmetry": 0.0, "Vzz_axis": "along ⟨100⟩ (along its bonds to Cu and Rh)", "isotope": "35Cl", "quadrupole_coupling_size_MHz": 42.4, "highest_NQR_line_MHz": 21.2}}}, "structure": {"cell": {"a": 9.672}, "sites": [["K", "8c", 0.25, 0.25, 0.25], ["Cu", "4a", 0, 0, 0], ["Rh", "4b", 0.5, 0.5, 0.5], ["Cl", "24e", 0.2537, 0, 0]], "relaxed_in": "r²SCAN", "starting_structure": "a calculated one from the Alexandria database"}, "ground_state": {"method": "r²SCAN", "program": "dft", "energy_above_hull_meV_per_atom": 19, "magnetic_order": "none"}, "notes_on_the_results": {"notes": ["Among the atoms of Cl, Vzz lies along 3 different directions.", "By Löwdin's projections, Cl's p orbital along the axis of Vzz holds 1.62 electrons, and the two across it 1.96 each on average. These counts move charge from anions to cations, so they compare only between sites with like neighbours, and to about 0.03 electron. In our tests such counts followed large changes of a gradient, but not always those of about 10%."]}, "run_times": {"this_property": ["r²SCAN single point with electric field gradients (10 atoms, 6×6×6 k-mesh): 14 s on 4 vCPUs (Intel Xeon).", "r²SCAN single point (10 atoms, 6×6×6 k-mesh): 19 s on 4 vCPUs (Intel Xeon).", "Together these used 2.2 vCPU-minutes."]}}